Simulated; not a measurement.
{"formula": "C11H6ClO3P", "space_group": "P-1", "property": "relaxed structure and formation energy", "method": {"name": "r²SCAN+rVV10", "program": "dft", "known_error": "On molecular and organic crystals with hydrogen in our tests, none with a Hubbard U, it put 14 formation energies 0.1 eV per atom below their measured enthalpies, and made volumes 5% too small, on average. Its competing phases and elements may have used any of our builds. Put on one zero, their energies agreed within 0.13 meV per atom in nine of ten, but about one magnetic run in fifty ended in another state."}, "notes": ["The hull is built from a list of measured and predicted phases of these elements, in the same method. Most of those were relaxed by a learned potential and then loosely by DFT, which in a few left the potential's cell as it was.", "The formation energy leaves out zero-point energy, which matters with so much hydrogen.", "The cohesive energy is relative to free atoms, and not to free molecules.", "An organic compound can lie far above the hull and still keep, since its bonds change only over high barriers.", "The groups are judged by their atoms' distances, and leave out bonds to metals.", "A label such as C1 counts that element's sites, in the structure's order.", "The formation energy is relative to graphite, H₂ molecules, black P (measured enthalpies usually start from red P or else from white P, which lies higher), O₂ molecules and Cl₂ molecules.", "Our list of phases has no other structure of this formula, so none was compared.", "In a crystal of molecules, the gap in r²SCAN+rVV10 was typically 35 to 45% narrower than by G₀W₀ in our tests."], "values": {"formation_energy_eV_per_atom": -0.308, "energy_above_hull_meV_per_atom": 249, "cohesive_energy_eV_per_atom": 5.41, "band_gap_eV": 2.7, "gap_is_direct": true, "least_direct_gap_eV": 2.7, "density_g_per_cm3": 1.74, "volume_Å3_per_atom": 10.97, "magnetic_order": "none", "covalent_groups_of_non_metals_per_formula_unit": {"C11H6ClO3P": 1}, "dimensions_of_bonding": 0, "is_polar": false, "nearest_neighbours_Å": {"C–H": 1.08, "C–O": 1.2, "C–C": 1.37, "P–O": 1.61, "P–Cl": 2.12}, "neighbours": {"C1, C2, C3, C4, C6 and C8": "1 H at 1.08 Å and 2 C at 1.37 to 1.41 Å (C–C–C 119 to 121°)", "C5, C7 and C9": "3 C at 1.40 to 1.46 Å", "C10": "1 O at 1.37 Å and 2 C at 1.40 Å", "C11": "2 O at 1.20 and 1.41 Å and 1 C at 1.46 Å", "H1, H2, H3, H4, H5 and H6": "1 C at 1.08 Å", "P": "2 O at 1.61 and 1.62 Å (101° apart) and 1 Cl at 2.12 Å", "O1": "1 C at 1.20 Å", "O2 and O3": "1 C at 1.37 to 1.41 Å and 1 P at 1.61 to 1.62 Å (C–O–P 123 to 128°)", "Cl": "1 P at 2.12 Å"}, "lowest_mixture_of_other_formulas": [{"formula": "C", "share_of_atoms": 0.455}, {"formula": "C4H12PCl", "space_group": "P6_3mc", "share_of_atoms": 0.204, "formation_energy_eV_per_atom": -0.318, "structure_is_by_analogy": true}, {"formula": "(H3O)Cl", "space_group": "R3m", "share_of_atoms": 0.171, "formation_energy_eV_per_atom": -0.969, "structure_is_from": "the Materials Project"}, {"formula": "HPO3", "space_group": "Pbcm", "share_of_atoms": 0.171, "formation_energy_eV_per_atom": -1.918, "structure_is_from": "our own calculations"}], "energy_above_that_mixture_meV_per_atom": 249}, "measured": ["Measured at 143 K: a = 7.103 Å, b = 8.363 Å, c = 10.179 Å, α = 103.79°, β = 102.52° and γ = 113.39° (Jones et al., Acta Crystallographica E, 2002; COD 2201536). The relaxed volume is 4.4% smaller. In the measured cell, the relaxed fractional coordinates put every atom but H within 0.09 Å of its measured place, and every H within 0.22 Å. A measured place of H is often rough, above all where it was found with X-rays, which hardly see H and put it too near the atom that it is bonded to.", "Measured: volume 11.48 Å³/atom (143 K, diffraction)."], "structure": {"cell": {"a": 6.876, "b": 8.263, "c": 10.111, "alpha": 104.67, "beta": 101.11, "gamma": 113.16}, "sites": [["C", "2i", 0.1672, 0.2843, 0.1985], ["C", "2i", 0.1811, 0.1189, 0.1971], ["C", "2i", 0.1895, 0.4091, 0.3264], ["C", "2i", 0.2185, 0.08, 0.3215], ["C", "2i", 0.2239, 0.3714, 0.4553], ["C", "2i", 0.2389, 0.4987, 0.5849], ["C", "2i", 0.2403, 0.2041, 0.4547], ["C", "2i", 0.2641, 0.4626, 0.7099], ["C", "2i", 0.2737, 0.1698, 0.5883], ["C", "2i", 0.282, 0.2999, 0.711], ["C", "2i", 0.2857, 0.9989, 0.593], ["H", "2i", 0.1413, 0.314, 0.0999], ["H", "2i", 0.165, 0.0198, 0.0968], ["H", "2i", 0.1821, 0.5392, 0.3319], ["H", "2i", 0.2292, 0.9522, 0.3167], ["H", "2i", 0.2299, 0.6262, 0.583], ["H", "2i", 0.271, 0.5564, 0.8093], ["P", "2i", 0.4033, 0.1426, 0.8855], ["O", "2i", 0.2623, 0.8681, 0.4943], ["O", "2i", 0.3033, 0.277, 0.8419], ["O", "2i", 0.3222, 0.9809, 0.7289], ["Cl", "2i", 0.2576, 0.6945, 0.0929]], "relaxed_in": "r²SCAN+rVV10", "before_relaxation": {"source": "a measured one from the Crystallography Open Database", "space_group": "P-1", "cell": {"a": 7.103, "b": 8.363, "c": 10.179, "alpha": 103.79, "beta": 102.52, "gamma": 113.39}, "sites": [["C", "2i", 0.1709, 0.2912, 0.2038], ["C", "2i", 0.1851, 0.1274, 0.2017], ["C", "2i", 0.1917, 0.411, 0.331], ["C", "2i", 0.2205, 0.0853, 0.3246], ["C", "2i", 0.2252, 0.3708, 0.4591], ["C", "2i", 0.2401, 0.494, 0.5886], ["C", "2i", 0.241, 0.2054, 0.4577], ["C", "2i", 0.2661, 0.4555, 0.7123], ["C", "2i", 0.274, 0.1682, 0.5903], ["C", "2i", 0.2839, 0.2942, 0.7123], ["C", "2i", 0.2857, 0.9978, 0.5948], ["H", "2i", 0.1472, 0.3184, 0.1181], ["H", "2i", 0.1699, 0.0441, 0.1135], ["H", "2i", 0.1835, 0.5222, 0.3332], ["H", "2i", 0.2314, 0.9746, 0.3202], ["H", "2i", 0.2319, 0.6047, 0.5891], ["H", "2i", 0.2722, 0.5373, 0.7977], ["P", "2i", 0.4081, 0.1379, 0.8855], ["O", "2i", 0.2614, 0.8706, 0.4966], ["O", "2i", 0.3074, 0.2687, 0.8431], ["O", "2i", 0.3228, 0.9779, 0.7295], ["Cl", "2i", 0.2662, 0.7024, 0.0947]]}}, "notes_on_the_results": {"notes": ["DFT reaches this structure both by itself and after a learned potential has taken the relaxation's first steps. No distortion of lower symmetry was looked for, except any that an order of spins or orbitals brings, so the crystal may be unstable against one.", "The strongest bonds, judged by their lengths, form separate C₁₁H₆PO₃Cl groups, and the shortest contact between those is H–O at 2.34 Å. Between atoms other than H it is O–O at 3.09 Å.", "No moments survive from a start with parallel spins.", "The band gap is direct, at the zone-boundary point k = (0.5, 0, 0). Here k is in the reciprocal axes of the conventional cell."]}, "run_times": {"relaxation_and_ground_state": ["The learned potential PET-MAD, first guess at the structure, which DFT may not use (44 atoms): 24 s on 4 vCPUs (Intel Xeon).", "r²SCAN+rVV10 single point, 2 runs (44 atoms, spin-polarised): 10 s (24 k-points) and 13 s (18 k-points) on 16 vCPUs.", "r²SCAN+rVV10 relaxation, 5 runs (44 atoms): from 18 s (24 k-points, 2 steps) to 38 s (96 k-points, 2 steps) on 16 vCPUs (Intel Xeon), summing to 2.2 min.", "r²SCAN+rVV10 single point with band energies, 2 runs (44 atoms, 24 k-points): 10 s (bands at 29 k-points) and 33 s (bands at 92 k-points) on 16 vCPUs (Intel Xeon).", "Together these used 55 vCPU-minutes."]}}